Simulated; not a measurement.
{"formula": "In", "space_group": "I4/mmm", "property": "the elastic constants, and the bulk, shear and Young's moduli", "method": {"name": "small strains, starting from the crystal as relaxed in SCAN", "program": "VASP 6.6.1", "run_in": "SCAN", "as_run": ["VASP strained the relaxed crystal, in SCAN."], "in_general": "The cell is strained slightly along each independent direction, its atoms are relaxed, and the elastic constants are read from the stresses, in the ground state's own method and magnetic order. The moduli are Hill's means for a dense polycrystal at 0 K. They say how a perfect crystal gives at first, and nothing of when it yields or breaks. Our DFT code, VASP or ABINIT gives the forces and stresses, and our own scripts fit the constants to them. Outside our DFT code they also relax the atoms, and they correct VASP's stress for its cutoff."}, "notes": ["VASP strained the relaxed crystal, in SCAN."], "caution": "Some of these results are doubtful; see the notes after them.", "values": {"bulk_modulus_in_GPa": 41, "shear_modulus_in_GPa": 5, "Young's_modulus_in_GPa": 13}, "structure": {"cell": {"a": 3.157, "c": 5.231}, "sites": [["In", "2a", 0, 0, 0]], "relaxed_in": "SCAN", "starting_structure": "a measured one from the Crystallography Open Database"}, "notes_on_the_results": {"notes": ["Elastic constants in GPa (atoms relaxed under strains of about 2%, x along a and y in the plane of a and b): C₁₁ = 67.6, C₁₂ = 26.7, C₁₃ = 35.8, C₃₃ = 45.0, C₄₄ = 0.7, C₆₆ = 9.3.", "A polycrystal, by Hill's mean: bulk modulus 41.3 GPa, shear modulus 4.6 GPa, Young's modulus 13.4 GPa, Poisson's ratio 0.45. The crystal is so anisotropic that the mean is only a rough guide, since Reuss's and Voigt's bounds put the shear modulus between 1.6 and 7.6 GPa."]}, "run_times": {"this_calculation": ["The learned potential PET-OMat, finite-difference Hessian to precondition DFT's relaxation, 4 runs (1 atom): 1 s each on 4 vCPUs (Intel Xeon), summing to 4 s.", "VASP, SCAN relaxation in a fixed cell for the elastic constants (1 atom, 26×26×26 k-mesh, 1 step): 3.7 min on 32 vCPUs (AMD EPYC).", "VASP, SCAN relaxation in a fixed cell for the elastic constants, 3 runs (1 atom, 26×26×26 k-mesh, 1 step): 4.0 to 6.2 min each on 16 vCPUs, summing to 15 min.", "Together these used 6.0 vCPU-hours."]}}